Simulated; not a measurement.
{"series": "Ions by the loss of CO from Mo(CO)L (L neutral), in the gas", "what_changes": "the ligand L", "about": "These values are gathered from the members' own records, and the series may have further members that aren't given here. A pair of members is compared in the methods that have both. The methods disagree on it if two put it in opposite orders, each by more than any stated margin, and it's otherwise too close to tell if one is within that margin. Signs are counted likewise. A percentage is null where the mean size is within the margin. Agreement between methods doesn't show that they're right.", "quantities": [{"quantity": "the threshold at 0 K of dissociative ionisation, in eV", "methods_and_checks": ["A threshold is the least energy that an electron has to bring for the parts at rest, with no barrier or resonance calculated, and a negative one means that the step gives out energy. Single points in PySCF, in a triple-zeta basis with diffuse functions (quadruple zeta for CCSD(T)), on ωB97X-D3(BJ) structures, with a shared spin–orbit shift and, unless the value is vertical, zero-point energy. A member may never have been made. Each ion has the lowest form that any start reached. Other isomers weren't searched for, and may lie lower. The check that follows covers only the members that are marked as within it. On 16 measured thresholds of dissociative ionisation (of halomethanes, three hydrides and three carbonyls), ωB97M-V is off by a mean of 0.25 eV (2.1%), which passes the limit of 3% that was set beforehand, as do its trends."], "members": [{"member": "e⁻ + Mo(C6H6)(CO) → Mo(C6H6)⁺ + CO + 2 e⁻ (L = C6H6, benzene)", "ωB97M-V": 7.69, "PBE0-D3(BJ)": 7.99, "r²SCAN-D4": 8.24, "B2GP-PLYP-D3(BJ)": 8.1, "CCSD(T)": 7.96}, {"member": "e⁻ + Mo(PhEt)(CO) → Mo(PhEt)⁺ + CO + 2 e⁻ (L = PhEt, ethylbenzene)", "ωB97M-V": 7.61, "PBE0-D3(BJ)": 7.89, "r²SCAN-D4": 8.11, "B2GP-PLYP-D3(BJ)": 7.98}, {"member": "e⁻ + Mo(cod)(CO) → Mo(cod)⁺ + CO + 2 e⁻ (L = cod, 1,5-cyclooctadiene)", "note": "The methods disagree on the spin of Mo(cod)⁺: the doublet is lower in B2GP-PLYP-D3(BJ), by up to 0.03 eV. The relaxed Mo(cod)⁺ is taken as the quartet in every method. ωB97M-V lies 0.31 eV outside the other functionals' range for this value, so the main value is unsure. In smaller compounds of transition metals where it did so, CCSD(T) usually lay towards the others.", "ωB97M-V": 7.45, "PBE0-D3(BJ)": 7.76, "r²SCAN-D4": 7.94, "B2GP-PLYP-D3(BJ)": 8.05}, {"member": "e⁻ + Mo(C4H6)(CO) → Mo(C4H6)⁺ + CO + 2 e⁻ (L = C4H6, butadiene)", "note": "CCSD(T) is unsure, since its triples move it by 0.66 eV for this value.", "ωB97M-V": 7.65, "PBE0-D3(BJ)": 7.93, "r²SCAN-D4": 8.1, "B2GP-PLYP-D3(BJ)": 8.18, "CCSD(T)": 7.97}, {"member": "e⁻ + Mo(C2H4)(CO) → Mo(C2H4)⁺ + CO + 2 e⁻ (L = C2H4, ethylene)", "note": "The methods disagree on the spin of Mo(C2H4)(CO): the singlet is lower in B2GP-PLYP-D3(BJ), by up to 0.19 eV. The relaxed Mo(C2H4)(CO) is taken as the quintet in every method.", "ωB97M-V": 7.34, "PBE0-D3(BJ)": 7.88, "r²SCAN-D4": 8.14, "B2GP-PLYP-D3(BJ)": 7.63, "CCSD(T)": 7.55}, {"member": "e⁻ + Mo(CO)2 → Mo(CO)⁺ + CO + 2 e⁻ (L = CO, carbonyl)", "note": "CCSD(T) is unsure, since its triples move it by 0.85 eV for this value. The singlet of Mo(CO)2 lies too close to its triplet to be sure of its spin.", "ωB97M-V": 7.72, "PBE0-D3(BJ)": 8.34, "r²SCAN-D4": 8.65, "B2GP-PLYP-D3(BJ)": 8.38, "CCSD(T)": 8.02}, {"member": "e⁻ + Mo(CO)(N2) → Mo(N2)⁺ (rearranged) + CO + 2 e⁻ (L = N2, dinitrogen)", "note": "Mo(N2)⁺ has 1 new Mo–N contact at a bonding distance (2.25 Å). So this value isn't comparable with an intact ion's. The methods disagree on the spin of Mo(CO)(N2): the triplet is lower in B2GP-PLYP-D3(BJ), by up to 0.09 eV. The relaxed Mo(CO)(N2) is taken as the quintet in every method.", "ωB97M-V": 7.24, "PBE0-D3(BJ)": 7.91, "r²SCAN-D4": 8.25, "B2GP-PLYP-D3(BJ)": 7.54, "CCSD(T)": 7.45}, {"member": "e⁻ + Mo(CO)(CNMe) → Mo(CNMe)⁺ + CO + 2 e⁻ (L = CNMe, methyl isocyanide)", "note": "CCSD(T) is unsure, since its triples move it by 0.86 eV for this value. The quintet of Mo(CO)(CNMe) lies too close to its triplet to be sure of its spin.", "ωB97M-V": 6.47, "PBE0-D3(BJ)": 7.07, "r²SCAN-D4": 7.36, "B2GP-PLYP-D3(BJ)": 7.07, "CCSD(T)": 6.8}, {"member": "e⁻ + Mo(CO)(PF3) → Mo(PF3)⁺ + CO + 2 e⁻ (L = PF3, trifluorophosphine)", "note": "CCSD(T) is unsure, since its triples move it by 0.78 eV for this value. The singlet of Mo(CO)(PF3) lies too close to its triplet to be sure of its spin.", "ωB97M-V": 7.73, "PBE0-D3(BJ)": 8.16, "r²SCAN-D4": 8.42, "B2GP-PLYP-D3(BJ)": 8.27, "CCSD(T)": 7.97}, {"member": "e⁻ + Mo(CO)(PH3) → Mo(PH3)⁺ + CO + 2 e⁻ (L = PH3, phosphine)", "note": "CCSD(T) is unsure, since its triples move it by 0.78 eV for this value. The quintet of Mo(CO)(PH3) lies too close to its triplet to be sure of its spin.", "ωB97M-V": 6.66, "PBE0-D3(BJ)": 7.11, "r²SCAN-D4": 7.35, "B2GP-PLYP-D3(BJ)": 7.16, "CCSD(T)": 6.93}, {"member": "e⁻ + Mo(CO)(PMe3) → Mo(PMe3)⁺ + CO + 2 e⁻ (L = PMe3, trimethylphosphine)", "note": "CCSD(T) is unsure, since its triples move it by 0.79 eV for this value. In the reference determinant of B2GP-PLYP-D3(BJ), Mo(CO)(PMe3) is a mixture of spins (⟨S²⟩ is 2.21, against 2.00 for a pure triplet), which makes B2GP-PLYP-D3(BJ) less sure.", "ωB97M-V": 6.26, "PBE0-D3(BJ)": 6.64, "r²SCAN-D4": 6.86, "B2GP-PLYP-D3(BJ)": 6.76, "CCSD(T)": 6.59}, {"member": "e⁻ + Mo(CO)(NH3) → Mo(NH3)⁺ + CO + 2 e⁻ (L = NH3, ammine)", "ωB97M-V": 6.45, "PBE0-D3(BJ)": 6.92, "r²SCAN-D4": 7.1, "B2GP-PLYP-D3(BJ)": 6.63, "CCSD(T)": 6.66}], "agreement": {"margin": 0.05, "all methods": {"on_each_member's_sign": {"agree": 12, "disagree": 0}, "on_each_pair's_order": {"agree": 46, "disagree": 8, "too_close_to_tell": 12}}, "PBE0-D3(BJ) against ωB97M-V": {"on_each_member's_sign": {"agree": 12, "disagree": 0}, "on_each_pair's_order": {"agree": 52, "disagree": 2, "too_close_to_tell": 12}, "mean_difference": 0.444, "mean_absolute_difference_as_percent_of_the_mean_size": 6.2, "mean_absolute_difference_in_changes_between_members_as_percent_of_their_mean_size": 25.7}, "r²SCAN-D4 against ωB97M-V": {"on_each_member's_sign": {"agree": 12, "disagree": 0}, "on_each_pair's_order": {"agree": 51, "disagree": 5, "too_close_to_tell": 10}, "mean_difference": 0.688, "mean_absolute_difference_as_percent_of_the_mean_size": 9.6, "mean_absolute_difference_in_changes_between_members_as_percent_of_their_mean_size": 34.1}, "B2GP-PLYP-D3(BJ) against ωB97M-V": {"on_each_member's_sign": {"agree": 12, "disagree": 0}, "on_each_pair's_order": {"agree": 57, "disagree": 2, "too_close_to_tell": 7}, "mean_difference": 0.457, "mean_absolute_difference_as_percent_of_the_mean_size": 6.4, "mean_absolute_difference_in_changes_between_members_as_percent_of_their_mean_size": 26.9}, "CCSD(T) against ωB97M-V": {"on_each_member's_sign": {"agree": 10, "disagree": 0}, "on_each_pair's_order": {"agree": 38, "disagree": 0, "too_close_to_tell": 7}, "mean_difference": 0.269, "mean_absolute_difference_as_percent_of_the_mean_size": 3.8, "mean_absolute_difference_in_changes_between_members_as_percent_of_their_mean_size": 8.5}}}, {"quantity": "the threshold at 0 K of dissociative attachment, with the electron on what remains, in eV"}]}